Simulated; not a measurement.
{"formula": "MgTiO3", "space_group": "R-3", "property": "the elastic constants, and the bulk, shear and Young's moduli", "method": {"name": "small strains, starting from the crystal as relaxed in vdW-DF-cx", "program": "VASP 6.6.1", "run_in": "vdW-DF-cx", "as_run": ["VASP strained the relaxed crystal, in vdW-DF-cx."], "in_general": "The cell is strained slightly along each independent direction, its atoms are relaxed, and the elastic constants are read from the stresses, in the ground state's own method and magnetic order. The moduli are Hill's means for a dense polycrystal at 0 K. They say how a perfect crystal gives at first, and nothing of when it yields or breaks. Our DFT code, VASP or ABINIT gives the forces and stresses, and our own scripts fit the constants to them. Outside our DFT code they also relax the atoms, and they correct VASP's stress for its cutoff."}, "notes": ["VASP strained the relaxed crystal, in vdW-DF-cx."], "values": {"bulk_modulus_in_GPa": 169, "shear_modulus_in_GPa": 89, "Young's_modulus_in_GPa": 227}, "structure": {"cell": {"a": 5.063, "c": 13.893}, "sites": [["Mg", "6c", 0, 0, 0.1447], ["Ti", "6c", 0, 0, 0.3558], ["O", "18f", 0.0175, 0.3723, 0.9201]], "relaxed_in": "vdW-DF-cx", "starting_structure": "a measured one from the Crystallography Open Database"}, "notes_on_the_results": {"notes": ["Elastic constants in GPa (atoms relaxed under strains of about 1%, x along a and y in the plane of a and b): C₁₁ = 325, C₁₂ = 138, C₁₃ = 88.0, C₃₃ = 263, C₄₄ = 80.5, C₁₄ = 14.0, C₁₅ = 6.4.", "A polycrystal, by Hill's mean: bulk modulus 169 GPa, shear modulus 88.9 GPa, Young's modulus 227 GPa, Poisson's ratio 0.28."]}, "run_times": {"this_calculation": ["The learned potential PET-OMat, finite-difference Hessian to precondition DFT's relaxation, 4 runs (10 atoms): 9 to 10 s each on 4 vCPUs (Intel Xeon), summing to 39 s.", "VASP, vdW-DF-cx relaxation in a fixed cell for the elastic constants, 4 runs (10 atoms, 6×6×6 k-mesh, 3 steps): 3.9 to 6.0 min each on 16 vCPUs (AMD EPYC), summing to 20 min.", "Together these used 5.4 vCPU-hours."]}}